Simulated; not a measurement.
{"formula": "C8H6S2", "space_group": "P2_1/c", "property": "band gap", "method": {"name": "HSE06, without phonons or spin–orbit coupling, but for the values that name the coupling", "program": "dft", "known_error": ""}, "notes": ["HSE06's band edges were sought on its k-mesh, at points where the ground state's bands lie at or near their edges, and where its own levels pointed to a narrower gap. So a place that symmetry doesn't fix is usually taken from those bands, and is only rough.", "Coordinates of k are in the reciprocal axes of the conventional cell."], "structure": {"cell": {"a": 7.493, "b": 5.697, "c": 8.933, "beta": 105.48}, "sites": [["C", "4e", 0.0743, 0.0196, 0.0687], ["C", "4e", 0.1008, 0.2052, 0.1713], ["C", "4e", 0.2627, 0.1823, 0.2955], ["C", "4e", 0.3592, 0.5191, 0.7863], ["H", "4e", 0.0068, 0.147, 0.6574], ["H", "4e", 0.3066, 0.1891, 0.8873], ["H", "4e", 0.4869, 0.5819, 0.8633], ["S", "4e", 0.2527, 0.6817, 0.626]], "relaxed_in": "r²SCAN+rVV10", "starting_structure": "a measured one from the Crystallography Open Database"}, "values": {"band_gap_eV": 3.21, "gap_type": "indirect", "valence_top_at": "Γ", "conduction_bottom_at": "near k = (0.44, 0.45, 0.03)", "least_direct_gap_eV": 3.37, "least_direct_gap_at": "near k = (0.41, 0.39, 0.02)", "band_gap_with_spin_orbit_eV": 3.21}, "ground_state": {"method": "r²SCAN+rVV10", "program": "dft", "energy_above_hull_meV_per_atom": 193, "band_gap_eV": 2.57, "magnetic_order": "none"}, "notes_on_the_results": {"notes": ["Spin–orbit coupling doesn't change the gap in r²SCAN on this structure, and so is taken not to change HSE06's."]}, "run_times": {"this_property": ["HSE06 single point with band energies (32 atoms, 24 k-points, bands at 7 k-points): 22 s on 16 vCPUs (AMD EPYC).", "r²SCAN single point (32 atoms, 24 k-points): 8 s on 4 vCPUs (Intel Xeon).", "r²SCAN single point (32 atoms, 120 k-points): 15 s on 16 vCPUs (Intel Xeon).", "r²SCAN single point with band energies, 3 runs (32 atoms, 24 k-points): from 5 s (bands at 30 k-points) to 11 s (bands at 85 k-points) on 16 vCPUs (AMD EPYC), summing to 22 s.", "r²SCAN+SOC single point with band energies (32 atoms, 24 k-points, with a search for the band edges over many further k-points): 16 s on 16 vCPUs (AMD EPYC).", "Together these used 21 vCPU-minutes.", "Of these, the runs added for a study of the band edges with spin–orbit coupling (methods run: r²SCAN, r²SCAN+SOC) used 15 vCPU-minutes.", "A calculation may also rest on runs that weren't added for it."]}}